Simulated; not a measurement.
{"formula": "BaLaNpO6", "space_group": "P-31c", "property": "refractive index and optical absorption", "method": {"name": "r²SCAN by independent particles, moved to HSE06's gap, without excitons, local fields, phonons or spin–orbit coupling", "program": "dft", "known_error": "In our tests on 54 crystals with direct gaps over 1.2 eV, it missed the refractive index measured below the gap by 3% on average, while Abbe numbers were about a quarter too high, and absorption near the edge was often only half the measured."}, "notes": ["The onsets share the error of HSE06's gap. In our three tests on gaps that end in an empty f level, HSE06 without spin–orbit coupling lay 0 to 1.1 eV above the measured optical gap.", "The remaining notes are on the crystal's structure and ground state.", "Where empty 5f levels set the gap, that in r²SCAN can be far narrower than a hybrid functional's, and we haven't tested it against measurement.", "With spin–orbit coupling a gap in r²SCAN is usually too narrow, so it needn't be nearer the real one than the gap without."], "caution": "Some of these results are doubtful; see the notes after them.", "structure": {"cell": {"a": 6.127, "c": 10.196}, "sites": [["Ba", "2b", 0, 0, 0], ["La", "2c", "1/3", "2/3", 0.25], ["Np", "2d", "2/3", "1/3", 0.25], ["O", "12i", 0.0468, 0.3969, 0.6447]], "relaxed_in": "r²SCAN", "starting_structure": "a calculated one from the Alexandria database"}, "values": {"refractive_index_at_long_wavelengths": 1.97, "electronic_permittivity": 3.9, "refractive_index_at_589_nm": 2.03, "refractive_index_at_589_nm_by_polarisation": {"across c": 2.09, "along c": 1.92}, "birefringence_at_long_wavelengths": 0.148, "birefringence_at_589_nm": 0.163, "abbe_number": 21, "onset_of_direct_absorption_at_1_per_μm_eV": 3.35, "onset_above_band_gap_eV": 0.19, "onset_of_direct_absorption_at_10_per_μm_eV": 4.28, "direct_absorption_at_589_nm_per_μm": 0, "efficiency_of_an_ideal_solar_cell_0.5_μm_thick_by_direct_absorption_percent": 1.9}, "ground_state": {"method": "r²SCAN", "program": "dft", "energy_above_hull_meV_per_atom": 102, "magnetic_order": "none"}, "notes_on_the_results": {"notes": ["Every transition is moved up by 1.69 eV, which makes the least direct gap 3.17 eV, as in HSE06. That is also its band gap, to within 0.02 eV.", "The transition across r²SCAN's least direct gap, at M, is forbidden or nearly so: its Kane energy 2|p|²/m is under 0.01 eV. No transition at that point up to 3.0 eV higher has a mean Kane energy of 1 eV.", "Some polarisation reaches 1 per μm at 3.23 eV, and at 3.37 eV all of them do, a spread of 0.14 eV. By axis, it is first reached at 3.23 eV across c and 3.30 eV along c. In between, the strongest absorption falls back to 0.91 per μm, at 3.28 eV.", "Up to 10 eV, the mean ε₂, smoothed by 0.1 eV, has 5 peaks, of which the lowest in energy and the most prominent are 0.22 at 3.5 eV, 4.9 at 4.7 eV, 6.0 at 7.4 eV and 5.5 at 8.7 eV.", "Sunlight (AM1.5G) offers 1.2 mA/cm² above the band gap of 3.16 eV, of which a film 500 nm thick on a mirror, with no reflection at its front, absorbs 0.7. With only the radiative loss of a perfect absorber with that gap, a film's efficiency would be 1.9%. That is as uncertain as the absorption near the edge.", "The shift exceeds the gap that it corrects, so the strength of the absorption near the edge is uncertain. With an empty 5f shell, the real absorption can begin far under HSE06's gap. UO₃'s begins about 1 eV under it (Wei et al., Chem. Sci. 16, 6744, 2025), and uranyl salts absorb from 2.5 eV (Skrodzki et al., Sci. Rep. 8, 11629, 2018), though our HSE06 gives UO₂F₂ a gap of 5.0 eV. If p, d or f levels of Np form a band edge, spin–orbit coupling mixes them, which can brighten a weak or forbidden transition, though not one that parity forbids, and can shrink the spread between polarisations. r²SCAN misplaces the f levels of La and Np, so the transitions from or to them are unreliable.", "Spin–orbit coupling, which is left out, narrows the least direct gap by 0.34 eV, and may move the onsets by as much. A solar cell's efficiency could be far from this one."]}, "run_times": {"this_property": ["HSE06 single point with band energies (18 atoms, 48 k-points, bands at 2 k-points): 76 s on 16 vCPUs (AMD EPYC).", "r²SCAN single point with independent-particle optics, 2 runs (18 atoms, 75 k-points): 36 s (1 k-point for the optics, 83 empty bands) and 13 min (124 empty bands, k·p interpolation between the k-points) on 4 vCPUs (Intel Xeon).", "Together these used 76 vCPU-minutes."]}}